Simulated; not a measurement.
{"formula": "RbTlSiS3", "space_group": "C2/m", "property": "effective masses", "method": {"name": "r²SCAN+rVV10 without spin–orbit coupling or phonons, as the bare bands' conductivity masses, averaged over each edge's carriers at 300 K", "program": "The DFT code and BoltzTraP2 26.3.1", "known_error": "In our tests against HSE06 with spin–orbit coupling, r²SCAN's mean masses were 8% off for the electrons of 12 semiconductors and 13% off for the holes of nine, which were mostly too light."}, "notes": ["A carrier's mass is the harmonic mean over directions.", "The distance to the next band is the least at one k-point, among the states within 0.1 eV of the edge.", "Spin–orbit coupling on its heavy atoms can change the masses markedly.", "Coordinates of k are in the reciprocal axes of the conventional cell.", "The remaining notes are on the crystal's structure and ground state.", "The gap in r²SCAN+rVV10 is typically 20 to 30% too narrow, by our tests."], "structure": {"cell": {"a": 12.859, "b": 6.722, "c": 9.374, "beta": 124.88}, "sites": [["Rb", "4i", 0.2045, 0, 0.8216], ["Tl", "4i", 0.3998, 0, 0.6099], ["Si", "4i", 0.1134, 0, 0.1813], ["S", "4g", 0, 0.24, 0], ["S", "4i", 0.1102, 0, 0.4008], ["S", "4i", 0.2957, 0, 0.237]], "relaxed_in": "r²SCAN+rVV10", "starting_structure": "a calculated one from the Open Quantum Materials Database"}, "values": {"electron_mass_mₑ": 1.1, "electron_masses_by_direction_mₑ": {"at 2° from [10−1]": 0.78, "along b": 0.94, "at 21° from the normal to the ab plane": 2.4}, "electron_density_of_states_mass_mₑ": 1.5, "effective_density_of_conduction_states_at_300_K_per_cm3": 4.8e+19, "conduction_bottom_at": "zone-boundary point k = (0, 0, 0.5)", "distance_to_the_next_conduction_band_eV": 1.0, "hole_mass_mₑ": 1.1, "hole_masses_by_direction_mₑ": {"along b": 0.55, "at 17° from c": 2.1, "at 17° from the normal to the bc plane": 2.8}, "hole_density_of_states_mass_mₑ": 2.2, "effective_density_of_valence_states_at_300_K_per_cm3": 8.2e+19, "valence_top_at": "zone-boundary point k = (0.5, 0.5, 0)", "distance_to_the_next_valence_band_eV": 0.2}, "ground_state": {"method": "r²SCAN+rVV10", "program": "dft", "energy_above_hull_meV_per_atom": 0, "magnetic_order": "none"}, "notes_on_the_results": {"notes": ["The remaining notes are on the crystal's structure and ground state.", "The crystal's relaxation began in space group P-1 with 12 atoms in the primitive cell, and ended within 0.03 Å of the higher symmetry of space group C2/m."]}, "run_times": {"this_property": ["r²SCAN+rVV10 single point with band energies, 5 runs (12 atoms, 40 k-points): from 10 s (bands at 92 k-points) to 22 s (bands at 320 k-points) on 16 vCPUs, summing to 78 s.", "r²SCAN+rVV10 single point with band energies (12 atoms, 40 k-points, bands at 1 k-point): 20 s on 4 vCPUs (Intel Xeon).", "BoltzTraP2, band interpolation and Boltzmann transport (12 atoms, 3 bands, 625 irreducible k-points): 6 s on 4 vCPUs (AMD EPYC).", "Together these used 23 vCPU-minutes."]}}